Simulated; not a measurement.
{"formula": "LaBiCu2O2S2", "space_group": "P4mm", "property": "point defect", "of": {"defect": "Mg on La's site"}, "method": {"name": "HSE06 supercell at one k-point, with the atoms held where r²SCAN left them after a search in PBEsol, and corrected for its size", "program": "VASP 6.6.1, with our DFT code for the band gap and the permittivities, and pydefect 0.10.1 for the correction"}, "notes": ["Charges from +1 to −1 were calculated, in a supercell of 64 atoms whose images lie 11.1 Å apart. There, at one mean-value k-point, away from Γ, VASP relaxed eight defect structures with PBEsol, and then, with r²SCAN, the best at each charge that the defect held. A relaxation stops, often at its first step in the second functional, once it is predicted to gain under 4 meV more in the first or 8 meV in the second, and that gain is counted. One that runs out of steps may have up to 50 meV left. The size correction (after Kumagai and Oba) uses a static permittivity of 22 to 44 by axis.", "Only the nearest neighbours are listed, so longer bonds may be left out.", "A shallow level's depth isn't the hybrid's own, since the model takes its mass and permittivity from the study in r²SCAN.", "The remaining notes are on the crystal's structure and ground state.", "r²SCAN binds monovalent Cu in oxides too weakly against divalent Cu and the metal, by about 0.1 eV for each Cu atom in our test against measurement. So it makes Cu₂O unstable against CuO and Cu, though the real one is stable.", "The ground state's two gaps alone don't show whether spin–orbit coupling has inverted the bands.", "r²SCAN puts Cu's and Ag's filled d levels too high, so such a compound's gap is typically 0.6 to 1.1 eV too narrow, and can close.", "With spin–orbit coupling a gap in r²SCAN is usually too narrow, unless the bands are inverted, so it needn't be nearer the real one than the gap without."], "caution": "Some of these results are doubtful; see the notes after them.", "structure": {"cell": {"a": 3.924, "c": 8.579}, "sites": [["La", "1a", 0, 0, 0], ["Bi", "1b", 0.5, 0.5, 0.2965], ["Cu", "2c", 0.5, 0, 0.6567], ["O", "2c", 0.5, 0, 0.1614], ["S", "1a", 0, 0, 0.5071], ["S", "1b", 0.5, 0.5, 0.8286]], "relaxed_in": "r²SCAN", "starting_structure": "a calculated one from the Open Quantum Materials Database"}, "values": {"host_band_gap_eV": 1.42, "stable_charges": [0, -1], "transition_levels": [{"charges": "0/-1", "above_valence_band_eV": 0.02, "below_conduction_band_eV": 1.4, "kind": "shallow acceptor"}]}, "ground_state": {"method": "r²SCAN", "program": "our DFT code", "energy_above_hull_meV_per_atom": 2, "magnetic_order": "none"}, "notes_on_the_results": {"notes": ["VASP then ran HSE06 on two of the defect's structures and on the perfect cell, with the atoms held. Those are the states that were stable in r²SCAN or might become so, and the hybrid hasn't tested any other charge. The valence-band top is the perfect cell's highest level, moved by r²SCAN's step from its k-point to the true top, and the gap of 1.4 eV is HSE06's by our DFT code. These values leave out spin–orbit coupling, which narrows the ground state's gap by 0.22 eV.", "As the Fermi level rises through the gap, the defect's charge goes from 0 to −1. (0/−1) is shallow: no deeper state of its hole was found, and a hydrogen-like model with a calculated band mass of 2.1 free-electron masses binds it by roughly 0.023 eV. No positive state was found to be stable in the gap.", "Counting from the valence-band top, the study from r²SCAN's energies, in the same gap, has (0/−1) shallow, about 0.023 eV from the valence-band top by a hydrogen-like model.", "At a charge of −1, it has 4 O at 1.98 Å, where La had 4 O at 2.40 Å and 4 S at 3.14 Å (of which 4 S are now 3.67 to 3.71 Å away), and lies 0.9 Å off the site.", "In HSE06 some of the charge is in a band at a charge of 0, so that state is left out.", "These further numbers aren't settled. A state at a charge of 0 isn't counted, since some of the charge is in a band. If it is counted, then by HSE06's own states, at 0 and −1, (0/−1) lies 0.18 eV above the valence-band top. The energy of so spread a hole depends on the cell. At its one k-point, the perfect crystal's highest filled level lies 0.06 eV below the valence-band top, and the hole gains up to 0.12 eV by exchange with itself."], "on_the_method": {"known_error": "Only two deep acceptors' levels were checked, which were 0.06 and 0.13 eV deeper than measured."}}, "run_times": {"this_property": ["Our DFT code, r²SCAN single point, 2 runs (8 atoms): 11 s (64 k-points) and 16 s (294 k-points) on 4 vCPUs (Intel Xeon).", "Our DFT code, HSE06 single point (8 atoms, 128 k-points): 41 s on 16 vCPUs (Intel Xeon).", "Our DFT code, r²SCAN single point with band energies (8 atoms, 128 k-points, bands at 4 k-points): 11 s on 4 vCPUs (Intel Xeon).", "Our DFT code, r²SCAN DFPT Γ-point phonons, permittivity and Born charges with their ground state (8 atoms, 294 k-points, further k-points of its own for the field's response): 53 s on 16 vCPUs (AMD EPYC).", "pydefect, finite-size charge corrections, 8 runs: 2 to 3 s each on 4 vCPUs, summing to 17 s.", "Its runs, timed or not, include those on the perfect crystal, and the semilocal search for the defect's structures."]}}